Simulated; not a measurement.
{"formula": "Li3Cr3GeO8", "space_group": "R-3m", "property": "electric field gradients and quadrupole couplings", "method": {"name": "r²SCAN+U (U = 1 eV on Cr)", "program": "dft", "known_error": "In our tests on 74 crystals, none a known magnet or with a U, 83 quadrupole couplings lay typically 10% from the measured ones, but small ones can be far off, and in four salts with nearly degenerate d orbitals Fe's Mössbauer splittings were mostly 1.6 to 3 times too large."}, "notes": ["The gradients are for atoms at rest. Vzz is the tensor's principal value of largest size. A coupling is the size of eQVzz/h, for the isotope's tabulated quadrupole moment Q (Stone, IAEA, INDC(NDS)-0833, 2021). A site's number counts its element's sites in the structure's order.", "The remaining notes are on the crystal's structure and ground state.", "In our tests on oxides, the gap in r²SCAN with a U missed measured ones by 0.5 eV on average, and was about as often too wide as too narrow.", "r²SCAN+U can choose the wrong magnetic order, or give one to a crystal that really has none."], "caution": "The crystal's structure or ground state is in some doubt; see the notes after the results.", "values": {"sites": {"Li": {"Vzz_1e21_V_per_m2": -0.046, "asymmetry": 0.7, "Vzz_axis": "at right angles to c", "isotope": "7Li", "quadrupole_coupling_size_MHz": 0.045, "highest_NQR_line_MHz": 0.024}, "Cr": {"Vzz_1e21_V_per_m2": 1.46, "asymmetry": 0.49, "isotope": "53Cr", "quadrupole_coupling_size_MHz": 5.3, "highest_NQR_line_MHz": 2.76}, "Ge": {"Vzz_1e21_V_per_m2": 2.07, "asymmetry": 0.04, "isotope": "73Ge", "quadrupole_coupling_size_MHz": 9.8, "highest_NQR_line_MHz": 1.63}, "O1": {"Vzz_1e21_V_per_m2": -1.15, "asymmetry": 0.14, "isotope": "17O", "quadrupole_coupling_size_MHz": 0.712, "highest_NQR_line_MHz": 0.213}, "O2": {"Vzz_1e21_V_per_m2": 3.12, "asymmetry": 0.79, "isotope": "17O", "quadrupole_coupling_size_MHz": 1.93, "highest_NQR_line_MHz": 0.529}}}, "structure": {"cell": {"a": 5.802, "c": 14.484}, "sites": [["Li", "9d", 0.5, 0, 0.5], ["Cr", "9e", 0.5, 0, 0], ["Ge", "3a", 0, 0, 0], ["O", "6c", 0, 0, 0.2587], ["O", "18h", 0.1581, 0.8419, 0.0714]], "relaxed_in": "r²SCAN+U (U = 1 eV on Cr)", "starting_structure": "a calculated one from the Alexandria database"}, "ground_state": {"method": "r²SCAN+U", "program": "dft", "energy_above_hull_meV_per_atom": 22, "magnetic_order": "antiferromagnetic", "kind_of_order_is_decided_in_this_method": false}, "notes_on_the_results": {"notes": ["The gradients are those of the magnetic state, whose order, uneven filling of the orbitals or slight distortion can give a site a gradient or an asymmetry that the structure's symmetry forbids. Where it makes a site's atoms differ, the largest is given. Vzz runs from −0.046 to −0.044 at Li and from +1.41 to +1.46 at Cr. An NQR line leaves out the hyperfine field of that order, which would split it.", "The remaining notes are on the crystal's structure and ground state.", "The magnetic order is undecided, since the lowest states are too close to rank with confidence.", "In rougher runs, whose k-points may differ, another magnetic order lies only 0.8 meV per Cr above the one that is given, and has a gap in r²SCAN+U that is about 0.3 eV narrower.", "A non-collinear magnetic order, of which none was calculated, is likely to be lower.", "In its magnetic order, a distortion shifts atoms by up to 0.02 Å, which is averaged out in the structure that is given."]}, "run_times": {"this_property": ["r²SCAN+U single point with electric field gradients (30 atoms, 150 k-points, spin-polarised): 53 s on 16 vCPUs (AMD EPYC)."]}}